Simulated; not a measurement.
{"material": "amorphous SiO₂/largely crystalline HfO₂ with an oxide layer of 75% Y and 25% Li", "family": "dipole layers between amorphous silica and largely crystalline hafnia", "design": {"dopant": "Li", "codopant": "Y", "share": 75}, "added_cations_1e14_per_cm2": {"Li": 1.81, "Y": 5.44}, "method": "Learned potentials made this structure. NEP89 quenched the two films, and PET-MAD relaxed them, and then, with every mass set to 25 u, melted the middle of the stack at 5000 K, held it at 3200 K for 4.5 ps, cooled it to 1400 K in 9 ps and then to 100 K, and relaxed it. r²SCAN at 500 eV (PAW, Γ point, dipole correction) then relaxed it for up to 12 steps, towards 0.12 eV/Å. Atoms tagged 0 stayed where the potentials put them, and those tagged 2 moved as one body. The undoped stacks' and crystalline oxides' values were calculated beforehand in the DFT code, with the same PAW files. A threshold shift is the vacuum step of a blank, which is the same stack with a layer of HfO₂, less this stack's.", "check_against_measurements": "This method missed its check: for six elements, differences between mean shifts were 0.32 V off, where 0.25 was allowed and predicting no change gives 0.44. That supports a large change's direction, and not its size. The other quantities are unchecked. No measured shift was compared for Li. Measured with Y alone, in other stacks: −0.14 V for 0.1 nm of its oxide, and −0.22 V for 0.7 nm (Zheng et al., IEEE Transactions on Electron Devices, 2022).", "limits": "There is no silicon channel, gate metal or fixed charge, and the layer was put at the interface by hand. The potentials have no explicit long-range electrostatics. PET-MAD's energies favour large dipoles more than r²SCAN's do, so it probably exaggerates differences between layers. The slab's free faces can set its gap. The melt's height is fixed by an assumed volume for each oxide, which the added thickness mostly repeats.", "note": "This is one small glass. Its step scatters from glass to glass by 0.6 to 1.2 V, depending on the layer, so only the mean of many is a prediction. A state's shares are as the DFT code divides it among the atoms, and another division would give other shares.", "zero_of_the_shifts": "The blank only adds HfO₂ to HfO₂, which should shift nothing, yet its vacuum step lies 0.26 ± 0.05 V from that of the stack with no layer, for an unknown cause. So the zero of these shifts is unsure by about that much, and those from the blank were mostly more negative than the measured ones.", "threshold_shift_of_all_cells_V": {"mean": -0.529, "standard_error": 0.073, "cells": 128, "mean_from_the_stack_with_no_layer": -0.265}, "r2SCAN": {"vacuum_step_hafnia_less_silica_eV": -1.335, "slab_gap_eV": 3.709, "highest_filled_state_shares": {"O": 0.93, "Si": 0.02, "Hf": 0.04, "Y": 0.01, "Li": 0.0}, "lowest_empty_state_shares": {"O": 0.39, "Si": 0.0, "Hf": 0.61, "Y": 0.0, "Li": 0.0}, "threshold_shift_V": 0.419, "largest_force_left_eV_per_angstrom": 0.118, "dopants": {"Li": {"effective_coordination_number": 2.99, "oxygen_bond_angstrom": 2.031, "share_of_its_oxygens_on_Si": 0.88, "share_of_its_oxygens_on_Hf": 0.38}, "Y": {"effective_coordination_number": 5.39, "oxygen_bond_angstrom": 2.269, "share_of_its_oxygens_on_Si": 0.57, "share_of_its_oxygens_on_Hf": 0.61}}, "Si_O_Si_bridges": 39, "oxygens_on_one_Si": 18, "O_O_bonds": 0}, "structure_from_the_learned_potentials": {"cell_angstrom": [10.5, 10.5, 29.0], "elements": "O O O O O O O O O O Si O O Si O Si O Si Si Si O O Si O Si Si O O O O O O O O O Si Si Si Si O O O O Si Si Si Si O O O O O O Si O Si Si Si O Si Si O O O Si O O O O O O O O O Hf O O Hf O O O O Hf Hf O Hf Hf O O O O O O O Hf Hf Hf O O O Hf O O O O Hf O O O O O Hf Hf O O O O Hf O O O Hf Hf O O Hf Hf O O O Hf O Hf O O Hf Hf O Hf O Hf O O O Y O Li Y O O O O O Y Li O O O Y O Y Y", "tags": "111111010110011001101100110001111110100000001100101011010100010101000000212212122222111121121111122112211112221212222211212122112222211111212211111111111111111111", "positions_angstrom": [[3.741, 6.167, 13.266], [3.266, 9.927, 11.656], [9.868, 10.263, 10.946], [1.6, 0.462, 9.616], [9.994, 5.254, 11.161], [9.377, 6.528, 13.47], [4.453, 9.65, 6.828], [0.437, 10.31, 13.325], [8.537, 1.467, 6.379], [8.231, 7.044, 10.523], [4.823, 5.669, 12.168], [7.376, 3.233, 5.066], [0.946, 4.693, 7.068], [1.897, 2.392, 16.519], [5.132, 9.267, 13.167], [6.876, 3.673, 8.99], [5.668, 2.308, 6.591], [4.029, 2.74, 12.368], [1.813, 1.96, 10.273], [7.638, 4.477, 6.107], [7.639, 4.567, 10.079], [6.981, 2.111, 9.539], [7.037, 1.801, 5.852], [3.736, 7.984, 8.887], [10.286, 0.771, 12.189], [0.094, 10.331, 9.504], [4.227, 7.091, 6.48], [0.634, 2.072, 6.66], [2.06, 8.692, 6.961], [9.02, 1.614, 12.727], [3.282, 2.982, 13.752], [3.353, 6.57, 16.199], [4.994, 4.039, 12.097], [0.759, 1.93, 11.523], [0.734, 4.641, 13.351], [10.15, 5.696, 7.092], [7.071, 7.597, 11.514], [1.544, 3.213, 7.397], [5.978, 0.838, 9.238], [6.539, 0.26, 5.474], [0.088, 8.867, 8.794], [5.784, 6.479, 8.457], [7.687, 3.846, 7.605], [4.573, 2.698, 7.717], [4.756, 10.36, 12.018], [4.913, 7.173, 9.639], [0.469, 8.68, 7.212], [9.09, 5.178, 5.967], [5.901, 8.128, 10.49], [5.279, 3.87, 8.632], [5.807, 0.202, 10.733], [10.352, 9.984, 6.436], [3.204, 2.425, 10.986], [1.951, 7.436, 16.313], [9.738, 0.863, 8.566], [0.09, 5.908, 12.562], [5.798, 6.813, 6.85], [8.884, 5.652, 10.07], [4.536, 1.378, 8.673], [9.944, 0.983, 6.966], [3.575, 8.362, 7.298], [1.052, 7.191, 12.322], [6.461, 5.6, 6.02], [1.501, 7.769, 17.778], [6.073, 9.755, 6.691], [1.294, 2.205, 18.033], [9.519, 5.755, 8.585], [6.605, 8.215, 6.539], [3.15, 3.108, 7.057], [6.627, 10.364, 8.107], [1.504, 2.949, 8.985], [10.481, 7.232, 6.695], [4.607, 1.38, 22.116], [9.826, 2.731, 19.952], [1.104, 8.101, 23.506], [1.102, 9.355, 21.923], [5.589, 10.308, 19.937], [6.353, 5.517, 22.405], [9.329, 5.407, 20.144], [1.107, 6.63, 22.118], [6.353, 4.142, 23.876], [8.1, 9.357, 21.923], [9.854, 5.518, 22.406], [4.606, 2.85, 23.507], [0.88, 6.337, 15.671], [0.362, 10.176, 15.469], [4.892, 4.592, 19.553], [9.692, 8.167, 19.688], [8.104, 6.632, 22.116], [6.644, 5.465, 20.259], [3.314, 3.183, 16.432], [1.107, 4.104, 21.926], [4.376, 8.75, 17.893], [8.134, 3.362, 17.873], [6.164, 10.014, 17.826], [0.827, 9.093, 19.207], [4.591, 1.555, 19.638], [2.856, 1.702, 23.933], [2.854, 4.143, 23.884], [2.827, 0.809, 20.336], [8.17, 3.768, 19.873], [9.849, 1.703, 23.933], [2.856, 6.953, 23.934], [6.125, 2.9, 19.871], [5.562, 4.955, 17.681], [9.417, 6.62, 15.54], [0.914, 3.407, 15.717], [6.354, 9.393, 23.881], [8.104, 1.385, 22.107], [4.604, 6.632, 22.114], [0.205, 0.444, 19.909], [9.852, 0.267, 22.407], [1.311, 2.203, 20.029], [6.353, 6.951, 23.933], [9.854, 6.953, 23.932], [4.61, 9.356, 21.921], [4.601, 4.105, 21.925], [2.854, 0.267, 22.406], [2.603, 8.619, 20.068], [2.077, 0.95, 15.769], [1.103, 1.38, 22.123], [4.445, 8.408, 19.926], [4.606, 8.101, 23.505], [6.531, 7.911, 18.699], [2.854, 9.394, 23.875], [8.104, 2.851, 23.502], [5.066, 6.931, 17.272], [3.318, 3.285, 19.676], [8.104, 4.109, 21.92], [6.359, 1.7, 23.93], [8.103, 8.102, 23.507], [9.852, 4.145, 23.877], [6.356, 0.265, 22.405], [4.189, 6.446, 19.338], [1.956, 8.635, 15.177], [7.151, 4.352, 16.484], [8.29, 6.943, 19.265], [7.729, 8.668, 12.491], [1.104, 2.853, 23.51], [4.869, 1.157, 17.747], [2.855, 5.515, 22.41], [9.849, 9.394, 23.878], [8.595, 6.318, 17.416], [9.231, 8.616, 15.207], [6.846, 8.69, 14.507], [6.286, 6.408, 12.377], [7.525, 1.381, 11.584], [4.649, 1.622, 15.483], [9.706, 1.279, 15.665], [4.276, 6.125, 10.683], [7.877, 0.142, 18.302], [6.255, 3.014, 15.478], [6.061, 10.202, 15.82], [2.494, 4.74, 14.805], [9.648, 8.428, 12.901], [6.396, 6.915, 15.79], [0.25, 10.0, 17.444], [8.652, 4.7, 15.215], [2.736, 8.303, 13.03], [4.914, 1.374, 12.75], [9.521, 1.326, 17.959], [9.79, 3.07, 14.323]]}, "structure_after_r2SCAN": {"cell_angstrom": [10.5, 10.5, 29.0], "elements": "O O O O O O O O O O Si O O Si O Si O Si Si Si O O Si O Si Si O O O O O O O O O Si Si Si Si O O O O Si Si Si Si O O O O O O Si O Si Si Si O Si Si O O O Si O O O O O O O O O Hf O O Hf O O O O Hf Hf O Hf Hf O O O O O O O Hf Hf Hf O O O Hf O O O O Hf O O O O O Hf Hf O O O O Hf O O O Hf Hf O O Hf Hf O O O Hf O Hf O O Hf Hf O Hf O Hf O O O Y O Li Y O O O O O Y Li O O O Y O Y Y", "tags": "111111010110011001101100110001111110100000001100101011010100010101000000212212122222111121121111122112211112221212222211212122112222211111212211111111111111111111", "positions_angstrom": [[3.808, 6.182, 13.238], [3.236, 10.004, 11.646], [9.794, 10.285, 10.911], [1.576, 0.459, 9.645], [9.992, 5.332, 11.122], [9.474, 6.746, 13.336], [4.453, 9.65, 6.828], [0.272, 10.445, 13.251], [8.537, 1.467, 6.379], [8.205, 7.096, 10.446], [4.86, 5.673, 12.121], [7.376, 3.233, 5.066], [0.946, 4.693, 7.068], [1.788, 2.565, 16.381], [5.119, 9.337, 13.128], [6.876, 3.673, 8.99], [5.668, 2.308, 6.591], [4.006, 2.799, 12.315], [1.771, 1.969, 10.269], [7.638, 4.477, 6.107], [7.637, 4.575, 10.077], [6.978, 2.116, 9.539], [7.037, 1.801, 5.852], [3.736, 7.984, 8.887], [10.138, 0.876, 12.098], [0.077, 10.327, 9.501], [4.227, 7.091, 6.48], [0.634, 2.072, 6.66], [2.06, 8.692, 6.961], [8.88, 1.755, 12.583], [3.246, 3.089, 13.676], [3.27, 6.801, 16.057], [5.026, 4.044, 12.017], [0.663, 2.007, 11.466], [0.759, 4.784, 13.257], [10.15, 5.696, 7.092], [7.063, 7.629, 11.47], [1.544, 3.213, 7.397], [5.978, 0.838, 9.238], [6.539, 0.26, 5.474], [0.088, 8.867, 8.794], [5.784, 6.479, 8.457], [7.687, 3.846, 7.605], [4.573, 2.698, 7.717], [4.729, 10.426, 11.994], [4.907, 7.175, 9.63], [0.469, 8.68, 7.212], [9.09, 5.178, 5.967], [5.864, 8.156, 10.478], [5.279, 3.87, 8.632], [5.796, 0.231, 10.731], [10.352, 9.984, 6.436], [3.16, 2.445, 10.968], [1.848, 7.621, 16.201], [9.738, 0.863, 8.566], [0.157, 6.053, 12.448], [5.798, 6.813, 6.85], [8.858, 5.687, 10.049], [4.536, 1.378, 8.673], [9.944, 0.983, 6.966], [3.575, 8.362, 7.298], [1.183, 7.264, 12.158], [6.461, 5.6, 6.02], [1.357, 8.007, 17.638], [6.073, 9.755, 6.691], [1.134, 2.401, 17.867], [9.519, 5.755, 8.585], [6.605, 8.215, 6.539], [3.15, 3.108, 7.057], [6.627, 10.364, 8.107], [1.504, 2.949, 8.985], [10.481, 7.232, 6.695], [4.416, 1.628, 21.874], [9.648, 2.994, 19.726], [0.914, 8.349, 23.264], [0.911, 9.603, 21.68], [5.464, 10.594, 19.785], [6.162, 5.765, 22.163], [9.163, 5.638, 19.934], [0.916, 6.878, 21.876], [6.162, 4.39, 23.634], [7.91, 9.605, 21.681], [9.663, 5.766, 22.164], [4.415, 3.098, 23.265], [0.823, 6.464, 15.596], [0.288, 10.358, 15.36], [4.719, 4.822, 19.296], [9.552, 8.38, 19.507], [7.913, 6.881, 21.873], [6.471, 5.719, 20.02], [3.197, 3.375, 16.336], [0.916, 4.352, 21.684], [4.243, 9.008, 17.723], [7.948, 3.571, 17.643], [6.042, 10.269, 17.7], [0.668, 9.354, 19.081], [4.405, 1.801, 19.453], [2.665, 1.95, 23.691], [2.663, 4.391, 23.642], [2.628, 1.029, 20.097], [7.988, 4.007, 19.631], [9.658, 1.951, 23.691], [2.665, 7.202, 23.691], [5.944, 3.152, 19.663], [5.445, 5.204, 17.454], [9.386, 6.783, 15.393], [0.824, 3.564, 15.553], [6.163, 9.642, 23.639], [7.914, 1.633, 21.865], [4.413, 6.88, 21.872], [-0.026, 0.694, 19.766], [9.661, 0.515, 22.164], [1.126, 2.473, 19.845], [6.162, 7.199, 23.69], [9.663, 7.201, 23.69], [4.419, 9.604, 21.679], [4.41, 4.353, 21.682], [2.663, 0.516, 22.164], [2.446, 8.808, 19.913], [2.003, 1.122, 15.65], [0.912, 1.628, 21.88], [4.274, 8.631, 19.731], [4.415, 8.349, 23.263], [6.418, 8.173, 18.469], [2.664, 9.642, 23.632], [7.913, 3.099, 23.26], [4.988, 7.19, 17.09], [3.128, 3.54, 19.484], [7.913, 4.357, 21.678], [6.168, 1.948, 23.688], [7.912, 8.35, 23.265], [9.662, 4.393, 23.635], [6.166, 0.513, 22.163], [4.065, 6.689, 19.113], [1.85, 8.794, 15.04], [7.027, 4.609, 16.243], [8.148, 7.175, 19.061], [7.696, 8.728, 12.427], [0.913, 3.101, 23.268], [4.745, 1.402, 17.582], [2.664, 5.763, 22.168], [9.658, 9.642, 23.636], [8.454, 6.485, 17.234], [9.169, 8.776, 15.143], [6.879, 8.94, 14.454], [6.332, 6.384, 12.292], [7.308, 1.681, 11.584], [4.549, 1.811, 15.351], [9.621, 1.469, 15.484], [4.268, 6.12, 10.657], [7.771, 0.353, 18.142], [6.092, 3.283, 15.264], [5.984, 10.454, 15.691], [2.466, 4.892, 14.721], [9.642, 8.618, 12.736], [6.307, 7.145, 15.609], [0.124, 10.25, 17.327], [8.579, 4.896, 15.008], [2.818, 8.342, 12.989], [4.898, 1.446, 12.712], [9.37, 1.574, 17.766], [9.73, 3.255, 14.134]]}, "run_times": ["melt and quench of 2 cells with the learned potential PET-MAD, 64 runs (162 atoms): 1,920 to 5,790 s each on 4 vCPUs (AMD EPYC, Intel Xeon).", "r²SCAN relaxation, 128 runs (162 atoms): 92 to 1,271 s each on 16 vCPUs (AMD EPYC, Intel Xeon).", "HSE06 single point, 4 runs (162 atoms): 438 to 804 s each on 16 vCPUs (AMD EPYC, Intel Xeon)."]}